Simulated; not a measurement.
{"formula": "Sc2TiZnO", "space_group": "P4/mmm", "property": "plasma frequency and Fermi velocity", "method": {"name": "r²SCAN", "program": "The DFT code and BoltzTraP2 26.3.1", "known_error": "In our tests on 28 metals, its plasma frequencies missed the measured ones by 13% in the median and were mostly too high, most of all in the magnets Fe and FeSn, at 1.7 and 2.6 times the measured."}, "notes": ["BoltzTraP2 interpolated the bands from 834 irreducible k-points. The sums over the Fermi surface are at 300 K, without spin–orbit coupling. The plasma frequency is Drude's, unscreened. All electrons are taken to have one mean free path λ, which isn't calculated. Correlations that make electrons heavier are left out.", "These are the figures of the magnetic order that is given, and can change much with that order.", "The remaining notes are on the crystal's structure and ground state.", "r²SCAN can give a metal moments that are too large, or that the real one lacks, and can choose the wrong order."], "values": {"plasma_frequency_eV": 1.94, "rms_fermi_velocity_1e5_m_per_s": 2.04, "resistivity_times_mean_free_path_1e-16_ohm_m2": 29.7, "lowest_plasma_frequency_eV": 1.89, "highest_plasma_frequency_eV": 2.03, "resistivity_times_mean_free_path_along_best_axis_1e-16_ohm_m2": 28.6, "resistivity_times_mean_free_path_along_worst_axis_1e-16_ohm_m2": 30.3}, "structure": {"cell": {"a": 4.325, "c": 4.151}, "sites": [["Sc", "2e", 0, 0.5, 0.5], ["Ti", "1a", 0, 0, 0], ["Zn", "1c", 0.5, 0.5, 0], ["O", "1b", 0, 0, 0.5]], "relaxed_in": "r²SCAN", "starting_structure": "a calculated one from the Alexandria database"}, "ground_state": {"method": "r²SCAN", "program": "dft", "energy_above_hull_meV_per_atom": 58, "magnetic_order": "antiferromagnetic"}, "notes_on_the_results": {"notes": ["The plasma frequency is 1.89 eV in the ab plane and 2.03 along c, with a root mean square of 1.94. On their own k-mesh, these sums have 0.54 states per eV and atom at the Fermi level.", "The resistivity times λ is 30.3 × 10⁻¹⁶ Ω m² in the ab plane and 28.6 along c, with a harmonic mean of 29.7."]}, "run_times": {"this_property": ["r²SCAN single point with band energies, 7 runs (10 atoms, 576 k-points, spin-polarised): from 14 s (bands at 59 k-points) to 40 s (bands at 834 k-points) on 16 vCPUs (AMD EPYC), summing to 3.2 min.", "BoltzTraP2, band interpolation and Boltzmann transport, 4 runs (10 atoms, 10 bands): from 4 s (59 irreducible k-points) to 9 s (834 irreducible k-points) on 4 vCPUs (AMD EPYC), summing to 25 s.", "Together these used 53 vCPU-minutes."]}}